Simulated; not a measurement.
{"step": "CH3C(O)CHC(CH2)O* → CH2C(O)CHC(CH2)O* + H*", "face": "Ir(100)", "about": "Part of a network of reactions for the thermal atomic layer deposition of Ir on itself. The slab was cut from the crystal at rev-vdW-DF2's lattice (a = 3.859 Å), and is 7.7 Å thick, with its lowest 60% of atoms held. In rev-vdW-DF2 its surface energy is 22% above that of the lowest face that was tried, (111). In rev-vdW-DF2's tests of this slab with Cl, CO and an adatom, a finer k-mesh than the energies' moved an energy of adsorption by up to 0.009 eV (0.5%), a wider cell (where the site was the same) by 0.02 eV (0.9%), and more held layers by 0.06 eV (3.3%), where the percentages are of those energies' mean size. This face is as it was cut. A real clean Ir(100) takes on a denser, nearly hexagonal top layer, which many adsorbates undo, and which wasn't calculated.", "method": "Plane-wave PAW DFT in our DFT code. rev-vdW-DF2 made the structures and vibrations, from starts that learned potentials proposed, and r²SCAN+rVV10, optB88-vdW and RPBE are single points on those structures. optB88-vdW is close kin to rev-vdW-DF2, so their agreement shows little, and RPBE has no dispersion, so it binds large fragments too weakly. A star marks what is adsorbed. Each fragment is alone in its cell on a clean face, where a film that grows is crowded and rough. Energies are electronic, with no zero-point energy unless they say so. The slab is Ir80, with its lowest 48 atoms held, in a cell of 1.19 nm² by 25 Å, with a dipole correction. Its k-mesh is 2×2 shifted for structures and 3×3 shifted for energies, which are extrapolated from a Gaussian smearing of 0.2 eV. Each energy had a search for lower electronic states. rev-vdW-DF2's also tested for a magnet, and the other methods have spin only where it found one. Wavenumbers are with the slab held still, so by the reduced mass the stretch of a bond to one of its atoms is too low, by up to about half where that atom is much the lighter. Reactants and products are each at their lowest found, and apart, from runs that aren't among those timed here. Atoms count as bonded within 1.22 times the sum of their covalent radii plus 0.1 Å, and hollows of different stacking aren't told apart.", "search": "The learned potential PET-MAD began 18 scans and 40 guesses with the bonds half made, and refined the lowest, which it also tried at 24 other places. Another learned potential climbed from 32 copies of the lowest tops. DFT tried 2 of the lowest paths, and a lower one may exist. Moves between sites and conformers are taken to be faster than the step. One calculator jumped between all these structures, which is the likely cause of any warning on its trajectory's energy.", "known_errors": ["Against 15 barriers of small molecules on Ru, Rh, Ir and NiAl, derived from measurements (three are those of functionals that match molecular beams, one of them RPBE), the mean absolute error was 0.41 eV (46% of the mean size) in rev-vdW-DF2, 0.50 (55%) in r²SCAN+rVV10, 0.35 (39%) in optB88-vdW and 0.16 (18%) in RPBE. On average rev-vdW-DF2 put the 7 from the gas 0.56 eV (77%) too low, the 5 splittings on the surface 0.29 eV (31%) too low and the 3 recombinations 0.28 eV (22%) too high. In rev-vdW-DF2, 29 differences between them of over 0.2 eV (0.87 on average) were 58% off, and 86% had the right sign. So rev-vdW-DF2 missed our pass mark (0.2 eV and 25%, with differences under 50% off and 85% right in sign). RPBE met it. Trends between faces are barely tested. No measured case had a halogen, a precursor or a large ligand, or was on Mo or a silicide.", "A random 162 steps were searched again on PET-MAD alone, about three times as hard and from another seed. In rev-vdW-DF2 its top was over 0.1 eV lower (about 14% of a typical barrier) in 24, and that much higher in 11. Only 10 of the lower ones were converged saddles that lead to the products, and those were at most 0.5 eV lower.", "As a test of the program alone, VASP made r²SCAN+rVV10 single points on the same structures for 1099 steps of smaller fragments without spin. Its barriers differed from our DFT code's by a mean 0.004 eV (0.6% of their mean size), and by at most 0.03."], "outcome": "The top is a saddle that was converged on DFT's forces, with a negative curvature along its mode. DFT relaxations from its two sides gave the structures before and after it. Those could stop at 0.05 eV/Å, so either may be a shelf and no true minimum.", "top_above_the_reactants_eV": {"rev-vdW-DF2": 0.58, "r²SCAN+rVV10": 0.52, "optB88-vdW": 0.65, "RPBE": 0.66, "range": "0.14 eV, 23% of their mean size (0.13 eV without RPBE)"}, "reaction_energy_eV": {"rev-vdW-DF2": -0.48, "r²SCAN+rVV10": -0.62, "optB88-vdW": -0.43, "RPBE": -0.36, "range": "0.26 eV, 55% of their mean size (0.19 eV without RPBE)", "signs": "agree"}, "rates": {"about": "By transition-state theory, at kT/h over the highest in free energy of the top and the two sides, with no tunnelling, diffusion or count of equivalent paths. Where two fragments meet, a constant is per site, and is to be multiplied by both coverages. The adsorbate's atoms vibrate harmonically on a rigid slab, with imaginary modes and those under 50 cm⁻¹ raised to that, which understates the entropy of what is loosely bound.", "°C": [200, 300, 400], "forward": {"rev-vdW-DF2_zero_point_change_to_the_top_eV": -0.12, "rev-vdW-DF2_prefactor_over_the_top_at_300_°C_per_s": "9.7e+12", "log10_rate_constant_per_s": {"rev-vdW-DF2": [8.0, 8.9, 9.6], "r²SCAN+rVV10": [8.6, 9.4, 10.0], "optB88-vdW": [7.3, 8.4, 9.1], "RPBE": [7.2, 8.2, 9.0], "range": [1.4, 1.2, 1.0], "range_without_RPBE": [1.3, 1.0, 0.9]}}, "backward": {"rev-vdW-DF2_zero_point_change_to_the_top_eV": 0.0, "rev-vdW-DF2_prefactor_over_the_top_at_300_°C_per_s": "1.2e+13", "log10_rate_constant_per_s": {"rev-vdW-DF2": [1.7, 3.7, 5.2], "r²SCAN+rVV10": [0.8, 3.0, 4.5], "optB88-vdW": [1.6, 3.6, 5.1], "RPBE": [2.2, 4.1, 5.5], "range": [1.4, 1.1, 1.0], "range_without_RPBE": [0.9, 0.7, 0.7]}}}, "in_rev-vdW-DF2": {"apart": {"CH3C(O)CHC(CH2)O*": "C to 1 Ir (×3); O to 2 Ir (×2)", "CH2C(O)CHC(CH2)O*": "C to 1 Ir (×3); O to 2 Ir (×2)", "H*": "H to 2 Ir"}, "along_the_path": {"before": {"eV_against_the_top_on_the_structures_mesh": -0.26, "parting_C9–H12_Å": 1.1, "bonded": "C to 1 Ir (×2); O to 2 Ir (×2)"}, "top": {"eV_against_the_top_on_the_structures_mesh": 0.0, "parting_C9–H12_Å": 1.3, "bonded": "C to 1 Ir (×3); O to 2 Ir (×2); H to 1 Ir"}, "after": {"eV_against_the_top_on_the_structures_mesh": -0.8, "parting_C9–H12_Å": 2.29, "bonded": "C to 1 Ir (×3); O to 2 Ir (×2); H to 2 Ir"}}, "at_the_top": {"bonds_to_the_slab_Å": {"C1–Ir(s)": [2.15], "O5–Ir(s)": [2.19, 2.21], "C6–Ir(s)": [2.13], "C9–Ir(s)": [2.36], "H12–Ir(s)": [1.75], "O13–Ir(s)": [2.19, 2.19]}, "own_bonds_Å": {"C1–C4": 1.45, "C4–O5": 1.34, "C4–C6": 1.46, "C6–C8": 1.46, "C8–C9": 1.48, "C9–H12": 1.3, "C8–O13": 1.34}, "bader_charge_e": -0.78, "bader_charges_e": {"C1": -0.1, "C4": 0.58, "O5": -1.01, "C6": -0.1, "C8": 0.57, "C9": -0.08, "O13": -1.01}, "work_function_eV": {"clean": 5.81, "with_it": 4.69}, "d_band_centre_of_the_bonded_atoms_when_clean_eV": -2.02, "largest_move_of_a_slab_atom_Å": 0.15, "wavenumbers_cm-1": "310i 117 167 185 233 264 281 319 372 396 428 434 488 521 577 636 744 811 835 862 868 917 960 990 1104 1127 1194 1234 1259 1269 1384 1394 1411 1723 2965 2999 3050 3070 3081", "structure_Å": "C1 0.00 0.00 2.18; H2 -0.96 -0.11 2.69; H3 0.61 0.83 2.55; C4 0.74 -1.23 1.96; O5 2.05 -1.13 1.68; C6 0.10 -2.53 2.12; H7 -0.83 -2.53 2.70; C8 0.73 -3.84 1.95; C9 0.07 -5.06 2.45; H10 0.79 -5.68 3.00; H11 -0.85 -4.88 3.01; H12 -0.25 -6.06 1.68; O13 2.04 -3.94 1.67; Ir(s) -0.31 0.25 0.07; Ir(s) 2.55 -2.52 0.07; Ir(s) 2.49 0.31 0.06; Ir(s) -0.35 -2.50 0.04; Ir(s) -0.33 -5.26 0.13; Ir(s) 2.51 -5.34 0.06"}}, "run_times": ["a search for a fragment's poses with the learned potential PET-MAD (93 atoms): 831 s on 16 vCPUs (Intel Xeon).", "a search for a step's saddles with the learned potential PET-MAD (93 atoms): 1,464 s on 16 vCPUs (AMD EPYC).", "rev-vdW-DF2 search for a saddle and its ends in our DFT code, with the learned potential PET-MAD choosing the steps (93 atoms): 3,280 s on 16 vCPUs (Intel Xeon).", "rev-vdW-DF2 relaxation of a slab in our DFT code (80 atoms): 58 s on 16 vCPUs (Intel Xeon).", "rev-vdW-DF2 single point on a slab in our DFT code, with a search for lower electronic states, 3 runs (80 to 93 atoms): 29 to 641 s each on 16 vCPUs (AMD EPYC).", "r²SCAN+rVV10 single point on a slab in our DFT code, with a search for lower electronic states, 2 runs (80 to 93 atoms): 193 to 434 s each on 16 vCPUs (AMD EPYC, Intel Xeon).", "optB88-vdW single point on a slab in our DFT code, with a search for lower electronic states, 2 runs (80 to 93 atoms): 49 to 118 s each on 16 vCPUs (AMD EPYC, Intel Xeon).", "RPBE single point on a slab in our DFT code, with a search for lower electronic states, 2 runs (80 to 93 atoms): 56 to 141 s each on 16 vCPUs (AMD EPYC, Intel Xeon).", "searches for saddles and their ends with a learned potential, and not DFT (93 atoms): 22 s on one shared H100.", "rev-vdW-DF2 force constants of an adsorbate by finite differences in our DFT code, 3 runs (93 atoms): 576 to 2,007 s each on 16 vCPUs (AMD EPYC, Intel Xeon)."]}